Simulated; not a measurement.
{"formula": "CrNiB3", "space_group": "Cmcm", "property": "relaxed structure and formation energy", "method": {"name": "r²SCAN", "program": "dft", "known_error": "On magnetic metals in our tests, it missed measured formation enthalpies by 0.08 eV per atom and volumes by 2% on average. Its competing phases and elements may have used any of our builds. Put on one zero, their energies agreed within 0.13 meV per atom in nine of ten, but about one magnetic run in fifty ended in another state."}, "notes": ["A learned potential took the relaxation's first steps, and DFT finished it. No distortion of lower symmetry was looked for, except any that an order of spins or orbitals brings, so the crystal may be unstable against one.", "The hull is built from a list of measured and predicted phases of these elements, in the same method. Most of those were relaxed by a learned potential and then loosely by DFT, which in a few left the potential's cell as it was.", "In our tests the cohesive energies of 22 transition metals missed by 0.4 eV per atom on average, and a compound carries its elements' errors in proportion.", "The states at the Fermi level are averaged over about 0.1 eV.", "A label such as B1 counts that element's sites, in the structure's order.", "Our list of phases has no other structure of this formula, so none was compared.", "r²SCAN puts the magnetic metals Cr, Fe and Co too low in energy beside many of their compounds, so one that has been made can seem unstable, most of all where that element is among its competing phases. In our tests, the formation energies of CoSb, Co₂P, Zr₂Co, HfCo₂, FeGe, FeSi and Cr₃Si lay about 0.1 to 0.2 eV per atom above measured ones, but those of Pt's alloys with Cr or Fe (CrPt₃, FePt, FePt₃ and Fe₃Pt) lay about as far below.", "r²SCAN can give a metal moments that are too large, or that the real one lacks, and can choose the wrong order."], "structure": {"cell": {"a": 3.032, "b": 17.439, "c": 2.959}, "sites": [["Cr", "4c", 0, 0.0719, 0.25], ["Ni", "4c", 0, 0.7932, 0.25], ["B", "4c", 0, 0.3778, 0.25], ["B", "4c", 0, 0.4751, 0.25], ["B", "4c", 0, 0.6744, 0.25]], "relaxed_in": "r²SCAN", "before_relaxation": {"source": "a calculated one, made by putting other elements into a structure from the Materials Project or the Crystallography Open Database and relaxing it with the learned potential PET-OMat", "space_group": "Cmcm", "cell": {"a": 2.939, "b": 17.633, "c": 2.99}, "sites": [["Cr", "4c", 0, 0.0717, 0.25], ["Ni", "4c", 0, 0.7936, 0.25], ["B", "4c", 0, 0.3779, 0.25], ["B", "4c", 0, 0.4756, 0.25], ["B", "4c", 0, 0.6738, 0.25]]}}, "values": {"formation_energy_eV_per_atom": -0.311, "energy_above_hull_meV_per_atom": 6, "cohesive_energy_eV_per_atom": 5.65, "band_gap_eV": 0.0, "states_at_fermi_level_per_eV_per_atom": 0.28, "unenhanced_sommerfeld_coefficient_mJ_per_K2_per_mol_of_atoms": 0.67, "density_g_per_cm3": 6.08, "volume_Å3_per_atom": 7.82, "magnetic_order": "antiferromagnetic", "kind_of_order_is_decided_in_this_method": true, "net_moment_μB_per_formula_unit": 0.0, "dimensions_of_bonding": 3, "is_polar": false, "nearest_neighbours_Å": {"B–B": 1.7, "Ni–B": 2.07, "Cr–B": 2.27}, "neighbours": {"Cr": "12 B (6 at 2.27, 4 at 2.29 and 2 at 2.34 Å), 2 Ni at 2.78 Å and 6 Cr (2 at 2.91, 2 at 2.96 and 2 at 3.03 Å)", "Ni": "7 B (1 at 2.07, 2 at 2.12 and 4 at 2.19 Å), 4 Ni at 2.60 Å and 2 Cr at 2.78 Å", "B1": "3 B (1 at 1.70 and 2 at 1.74 Å), 2 Ni at 2.12 Å and 4 Cr at 2.29 Å", "B2": "3 B (1 at 1.70 and 2 at 1.72 Å) and 6 Cr at 2.27 Å", "B3": "2 B at 1.74 Å (117° apart), 5 Ni (1 at 2.07 and 4 at 2.19 Å) and 2 Cr at 2.34 Å"}, "lowest_mixture_of_other_formulas": [{"formula": "CrB2", "space_group": "P6/mmm", "share_of_atoms": 0.525, "formation_energy_eV_per_atom": -0.351, "structure_is_from": "the Materials Project"}, {"formula": "Ni4B3", "space_group": "Pnma", "share_of_atoms": 0.35, "formation_energy_eV_per_atom": -0.283, "structure_is_from": "the Materials Project"}, {"formula": "CrB4", "space_group": "Pnnm", "share_of_atoms": 0.125, "formation_energy_eV_per_atom": -0.271, "structure_is_from": "the Materials Project"}], "energy_above_that_mixture_meV_per_atom": 6}, "notes_on_the_results": {"notes": ["The formation energy is relative to antiferromagnetic bcc Cr, ferromagnetic fcc Ni and α-rhombohedral B.", "The relaxed crystal is itself among the listed phases, one from OQMD.", "It has no gap, as the valence and conduction bands overlap, by at least 0.65 eV."]}, "run_times": {"relaxation_and_ground_state": ["The learned potential PET-OMat, first guess at the structure, which DFT may not use (10 atoms): 12 s on 4 vCPUs (AMD EPYC).", "r²SCAN single point, 7 runs (10 atoms): from 9 s (120 k-points, spin-polarised) to 24 s (640 k-points, spin-polarised, light settings) on 4 vCPUs (AMD EPYC), summing to 2.0 min.", "r²SCAN single point, 13 runs (spin-polarised): from 8 s (10 atoms, 800 k-points, light settings) to 31 s (20 atoms, 400 k-points, light settings) on 16 vCPUs (AMD EPYC), summing to 3.0 min.", "r²SCAN relaxation, 4 runs (spin-polarised): from 15 s (10 atoms, 640 k-points, 7 steps) to 22 s (20 atoms, 264 k-points, 6 steps) on 16 vCPUs (AMD EPYC), summing to 70 s.", "r²SCAN single point with band energies, 5 runs (20 atoms, 576 k-points, spin-polarised): from 20 s (bands at 52 k-points) to 38 s (bands at 416 k-points) on 16 vCPUs (AMD EPYC), summing to 2.5 min.", "Together these used 1.9 vCPU-hours."]}}